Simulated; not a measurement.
{"reaction": "AsCl2(NCO) → AsCl2 + NCO", "what": "Loss of NCO from dichloro(isocyanato)arsine as a radical, in the gas", "ligands": {"NCO": "isocyanato"}, "about": "Each species is calculated as one uncharged molecule in vacuum, in its lowest form found, whatever its form in a real solid, liquid or vapour. Molecules are chosen to fill series, and some have never been made.", "series": ["Loss of NCO from MCl2(NCO) as a radical, in the gas", "Loss of X from AsCl2X as a radical, in the gas", "Loss of NCO from As(NCO)Z2 as a radical, in the gas"], "method": {"program": "The DFT code, in Gaussian basis sets, with all electrons and scalar relativity (X2C).", "structures": "Shapes, conformers and spins were searched with the learned potential OrbMol-v2. The lowest few of each spin were then relaxed in PBE0-D3(BJ), which also gave the harmonic vibrations. That used x2c-TZVPPall on C and H, and the energies' basis on other atoms.", "energies": "Single points on those structures, each with a search for lower electronic states, in x2c-TZVPPall (quadruple zeta from K on) with added diffuse functions, and with no counterpoise correction. Open shells are unrestricted, and so is a singlet where that lowers it. Each species has the spin that is lowest in ωB97M-V, which is the main method. ωB97M(2) is a double hybrid.", "CCSD(T)": "On restricted Hartree–Fock orbitals, in x2c-TZVPPall, plus MP2's change on going to x2c-QZVPPall with added diffuse functions. Hf to Hg instead have cc-pwCVTZ-PP and cc-pwCVQZ-PP, with core potentials. The valence is correlated, with any shells just under it, and the rest is frozen. It isn't extrapolated to a complete basis.", "thermal_terms": "An ideal gas at 1 bar, of rigid rotors with PBE0-D3(BJ)'s unscaled harmonic vibrations. The entropy of modes under about 100 cm⁻¹ is damped by Grimme's formula. Only one conformer counts, so entropies and free energies of floppy molecules are rough. All the methods share these terms, and the spin–orbit shift.", "charges_and_bond_orders": "Intrinsic charges and spin populations come from the DFT code's own form of intrinsic atomic orbitals, and bond orders are Wiberg–Mayer indices in similar orbitals.", "spin_orbit_coupling": "Only degenerate radicals' first-order lowering is counted, from their PBE0 orbitals, or for a free atom from the DFT code's built-in PBE atom."}, "check_against_measurements": "This reaction counts as unchecked, as the check had too few cases like it. On 36 measured main-group bond enthalpies (nearly all to H, halogens or alkyls, and none of them to Ga or In), ωB97M-V is off by a mean of 10 kJ/mol (3.1%), and passes the marks that were set beforehand.", "check_of_the_search": "Of 139 random reactions that were searched again, with 2.5 times the effort and other random starts, 0 of 263 species and 2 of 32 saddles came out over 4 kJ/mol lower. The largest fall in a barrier was 41 kJ/mol (13%). The reaction enthalpies moved by a mean of 0.1 kJ/mol (0.04%). That leaves out 1 whose repeat hadn't ended.", "products_less_reactants": {"enthalpy_at_298_K_kJ_per_mol": {"ωB97M-V": 311.5, "PBE0-D3(BJ)": 312.8, "r²SCAN-D4": 304.9, "ωB97M(2)": 322.7, "CCSD(T)": 311.6}, "agreement": "The 5 values agree on its sign. They span 18 kJ/mol, or 6% of ωB97M-V's.", "its_parts_kJ_per_mol": {"ωB97M-V electronic energy": 320.3, "spin–orbit shift": -0.5, "PBE0-D3(BJ) zero-point energy": -9.7, "heating to 298 K": 1.5}, "PBE0-D3(BJ)_entropy_at_298_K_J_per_mol_K": 160, "ωB97M-V_Gibbs_energy_at_1_bar_kJ_per_mol": {"298 K": 264, "500 K": 230, "700 K": 196}, "D3(BJ)_dispersion's_part_of_PBE0's_value_kJ_per_mol": 9.4}, "the_broken_bond_in_PBE0-D3(BJ)": {"ligand": "NCO", "distances_Å": {"As–N": 1.831}, "bond_order": 0.85, "relaxed_force_constant_N_per_m": 282, "ligand's_intrinsic_charge_e": -0.34, "ligand's_Bader_charge_e": -0.55, "electronic_energy_to_part_the_unrelaxed_fragments_kJ_per_mol": 324, "their_relaxation_afterwards_kJ_per_mol": {"the rest": -1, "the ligand": -2}}, "ceilings_on_the_rate": {"method": "A rough ceiling, as no path was searched: the equilibrium constant, times the rate at which the two products would rejoin if every collision of hard spheres 5 Å across did so, and at most kT/h. A barrier to rejoining, a change of spin or the need to line up makes the real rate lower, perhaps by powers of ten. It's the forward rate alone, in the high-pressure limit, so a small molecule at a reactor's pressure can be far slower, and a surface far faster. The rates aren't checked against measurements, and an error of 10 kJ/mol changes one 8-fold at 300 °C. The methods share their entropies, whose error can be tenfold too, and isn't in the spread.", "200 °C": {"log10_of_the_rate_per_s": {"ωB97M-V": -16.1, "PBE0-D3(BJ)": -16.2, "r²SCAN-D4": -15.3, "ωB97M(2)": -17.3, "CCSD(T)": -16.1}, "spread_across_methods_in_powers_of_ten": 2.0, "in_ωB97M-V": {"set_by": "the products' parting", "ΔH_kJ_per_mol": 310, "log10_of_the_prefactor_of_exp(−ΔH/RT)_per_s": 18.2}}, "300 °C": {"log10_of_the_rate_per_s": {"ωB97M-V": -10.1, "PBE0-D3(BJ)": -10.2, "r²SCAN-D4": -9.4, "ωB97M(2)": -11.1, "CCSD(T)": -10.1}, "spread_across_methods_in_powers_of_ten": 1.6, "in_ωB97M-V": {"set_by": "the products' parting", "ΔH_kJ_per_mol": 309, "log10_of_the_prefactor_of_exp(−ΔH/RT)_per_s": 18.1}}, "400 °C": {"log10_of_the_rate_per_s": {"ωB97M-V": -5.8, "PBE0-D3(BJ)": -5.9, "r²SCAN-D4": -5.3, "ωB97M(2)": -6.7, "CCSD(T)": -5.8}, "spread_across_methods_in_powers_of_ten": 1.4, "in_ωB97M-V": {"set_by": "the products' parting", "ΔH_kJ_per_mol": 308, "log10_of_the_prefactor_of_exp(−ΔH/RT)_per_s": 18.1}}}, "species": [{"species": "AsCl2(NCO)", "name": "dichloro(isocyanato)arsine", "formula": "CAsCl2NO", "spin": "singlet", "starts_relaxed": {"by the learned potential": 24, "by DFT, until clearly higher": 5}, "in_PBE0-D3(BJ)": {"bonds_to_the_centre": [{"ligand": "Cl", "count": 2, "distances_Å": {"As–Cl": 2.182}, "bond_order": 0.9, "relaxed_force_constant_N_per_m": 214, "ligand's_intrinsic_charge_e": -0.29}, {"ligand": "NCO", "count": 1, "distances_Å": {"As–N": 1.831}, "bond_order": 0.85, "relaxed_force_constant_N_per_m": 282, "ligand's_intrinsic_charge_e": -0.34}], "angles_degrees": {"Cl–As–Cl": [99], "Cl–As–N": [99]}, "centre's_charge_e": {"intrinsic": 0.93, "Bader": 1.51}, "dipole_moment_D": 1.93, "highest_filled_level_eV": -8.87, "orbital_gap_eV": 6.99, "zero_point_energy_kJ_per_mol": 42.3, "entropy_at_298_K_J_per_mol_K": 372, "strongest_harmonic_infrared_bands_[cm⁻¹,km/mol]": [[385, 98], [401, 50], [509, 68], [1415, 80], [2335, 1230]], "atoms_Å": "As 0.000 0.000 0.000; Cl -0.259 1.337 1.704; Cl 1.969 0.671 -0.657; O -1.109 3.131 -1.935; C -1.046 2.038 -1.564; N -1.041 0.871 -1.228"}}, {"species": "AsCl2", "name": "arsenic dichloride", "formula": "AsCl2", "spin": "doublet", "⟨S²⟩_in_ωB97M-V": 0.753, "starts_relaxed": {"by the learned potential": 8, "by DFT, until clearly higher": 3}, "in_PBE0-D3(BJ)": {"bonds_to_the_centre": [{"ligand": "Cl", "count": 2, "distances_Å": {"As–Cl": 2.158}, "bond_order": 1.02, "relaxed_force_constant_N_per_m": 240, "ligand's_intrinsic_charge_e": -0.25}], "angles_degrees": {"Cl–As–Cl": [101]}, "centre's_charge_e": {"intrinsic": 0.51, "Bader": 0.94}, "centre's_intrinsic_spin_population": 0.87, "dipole_moment_D": 1.55, "highest_filled_level_eV": -6.62, "orbital_gap_eV": 3.27, "zero_point_energy_kJ_per_mol": 5.9, "entropy_at_298_K_J_per_mol_K": 300, "strongest_harmonic_infrared_bands_[cm⁻¹,km/mol]": [[161, 1], [402, 94], [425, 27]], "atoms_Å": "As 0.000 0.000 0.000; Cl -0.636 -0.340 2.035; Cl 1.791 -1.202 -0.069"}}, {"species": "NCO", "name": "the neutral radical of the isocyanato ligand", "formula": "CNO", "smiles": "[N]=C=O", "spin": "doublet", "⟨S²⟩_in_ωB97M-V": 0.764}], "run_times": ["search over shapes, conformers and spins, with the learned potential OrbMol-v2, 3 runs (3 to 6 atoms): 10 to 34 s each on 4 vCPUs (AMD EPYC).", "PBE0-D3(BJ) relaxations and vibrations, in the DFT code, 3 runs (3 to 6 atoms): 67 to 351 s each on 4 vCPUs (AMD EPYC, Intel Xeon).", "single points in four functionals, with PBE0's charges and bond orders, in the DFT code, 3 runs (3 to 6 atoms): 20 to 45 s each on 4 vCPUs (AMD EPYC).", "CCSD(T) in a triple-zeta basis, and MP2 in a quadruple-zeta one, in the DFT code (6 atoms): 51 s on 8 vCPUs (AMD EPYC).", "CCSD(T) in a triple-zeta basis, and MP2 in a quadruple-zeta one, in the DFT code, 2 runs (3 atoms): 20 to 23 s each on 4 vCPUs (AMD EPYC).", "PBE0-D3(BJ) single points of the two unrelaxed fragments, in the DFT code (3 atoms): 6 s on 4 vCPUs (AMD EPYC)."]}